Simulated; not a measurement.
{"formula": "Zn2Pt3O8", "space_group": "C2/m", "property": "Bader charges", "method": {"name": "r²SCAN, with Bader's analysis of the density", "program": "our DFT code", "known_error": "In our tests on over 100 crystals, our DFT code's and VASP's mean charges of an element differed by 0.01 e in the median, and by about 0.3 e at most, in perchlorates, where our DFT code's match a calculation with all the electrons."}, "notes": ["Sites are numbered by element in the order of the structure's list, and are given only where an element's atoms differ by 0.05 e or more.", "A Bader charge is not an oxidation state: in a salt it's usually smaller, and in an alloy it also counts how the atoms share the space.", "Our own script averages the atoms' charges, and gives any maximum of the density on a bond between two like atoms of a non-metal or metalloid to those atoms.", "The values leave out spin–orbit coupling.", "The remaining notes are on the crystal's structure and ground state.", "The gap of an oxide of Zn, Cd, In or tetravalent Sn in r²SCAN is often half the real one."], "structure": {"cell": {"a": 9.559, "b": 6.022, "c": 5.319, "beta": 100.87}, "sites": [["Zn", "4i", 0.3056, 0, 0.9224], ["Pt", "2a", 0, 0, 0], ["Pt", "4h", 0, 0.2509, 0.5], ["O", "4i", 0.1049, 0, 0.3643], ["O", "4i", 0.3935, 0, 0.6225], ["O", "8j", 0.1224, 0.2273, 0.8569]], "relaxed_in": "r²SCAN", "starting_structure": "a calculated one from the Alexandria database"}, "values": {"mean_charges_e": {"Zn": 1.38, "Pt": 1.61, "O": -0.95}, "charges_of_unlike_sites_e": {"Pt1": 1.55, "Pt2": 1.63, "O1": -0.84, "O2": -0.97, "O3": -0.99}, "mean_basin_volumes_Å3": {"Zn": 10.3, "Pt": 12.6, "O": 11.5}}, "ground_state": {"method": "r²SCAN", "program": "our DFT code", "energy_above_hull_meV_per_atom": 40, "magnetic_order": "none"}, "run_times": {"this_property": ["Our DFT code, r²SCAN single point with Bader charges (13 atoms, 288 k-points): 31 s on 4 vCPUs (AMD EPYC)."]}}